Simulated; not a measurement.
{"formula": "La3YIr2", "space_group": "C2/m", "property": "core-level shift in X-ray photoemission", "of": {"line": "Y 3d", "reference": "yttrium, in space group 194"}, "method": {"name": "r²SCAN without spin–orbit coupling, with a core electron lifted to the Fermi level on one atom in a supercell of 36 atoms, and the valence electrons relaxed (ΔSCF). Our own script subtracts the reference crystal's result", "program": "VASP 6.6.1", "known_error": "Our only tests on magnets were ten lines of Fe, Co, Ni, NiO, Co₃Sn₂S₂, CuBi₂O₄ and VN (to which r²SCAN gives moments), of which divalent Cu's lay 1.5 eV below the measured one, and the others from 0.7 below to 0.4 above, while in ionic oxides without moments most lines were about 1 eV too high."}, "notes": ["A positive shift is a higher binding energy than the reference's. The initial-state part is from the level's depth in the ground state, and the screening part is positive where the hole is screened less well than in the reference. Satellites, vibrations and surfaces are left out.", "The level's depth is from the crystal's own cell, and the screening part from two runs of the supercell with the same settings, with the hole and without. There the hole's atom is a species of its own, and the others may have softer PAW files.", "The reference was calculated at its measured structure."], "caution": "The crystal's structure or ground state is in some doubt; see the notes after the results.", "values": {"binding_energy_from_the_fermi_level_eV": 156.03, "binding_energy_shift_eV": 0.23, "initial_state_part_eV": -0.03, "screening_part_eV": 0.26, "counted_from": "the Fermi level", "reference_counted_from": "the Fermi level"}, "structure": {"cell": {"a": 17.097, "b": 4.357, "c": 11.545, "beta": 119.02}, "sites": [["La", "4i", 0.048, 0, 0.2325], ["La", "4i", 0.2117, 0, 0.5945], ["La", "4i", 0.3296, 0, 0.9737], ["Y", "4i", 0.4236, 0, 0.3361], ["Ir", "4i", 0.138, 0, 0.8384], ["Ir", "4i", 0.384, 0, 0.5719]], "relaxed_in": "r²SCAN", "starting_structure": "a calculated one from the Alexandria database"}, "ground_state": {"method": "r²SCAN", "program": "our DFT code", "energy_above_hull_meV_per_atom": 21, "magnetic_order": "ferromagnetic"}, "notes_on_the_results": {"notes": ["The spins were started in the crystal's ferromagnetic order. The reference, yttrium, is calculated with no moments allowed, so any shift includes what the moments themselves do.", "The remaining notes are on the crystal's structure and ground state.", "DFT often gives a metal weak moments that the real one lacks, so this one's may not be real."]}, "run_times": {"this_property": ["VASP, r²SCAN ground state with its core levels, 2 runs: 54 s (2 atoms, 3,888 k-points) and 33 min (12 atoms, 240 k-points, spin-polarised) on 16 vCPUs.", "VASP, r²SCAN ΔSCF core-level binding energy from a ground state and a core-hole run, 2 runs (36 atoms): 9.4 min (3×3×3 k-mesh) and 33 min (24 k-points, spin-polarised) on 16 vCPUs.", "Together these used 20 vCPU-hours.", "Its runs, timed or not, include those on its reference."]}}